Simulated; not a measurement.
{"formula": "TiPt", "space_group": "Cmcm", "property": "plasma frequency and Fermi velocity", "method": {"name": "r²SCAN", "program": "The DFT code and BoltzTraP2 26.3.1", "known_error": "In our tests on 28 metals, its plasma frequencies missed the measured ones by 13% in the median and were mostly too high, most of all in the magnets Fe and FeSn, at 1.7 and 2.6 times the measured."}, "notes": ["BoltzTraP2 interpolated the bands from 1283 irreducible k-points. The sums over the Fermi surface are at 300 K, without spin–orbit coupling. The plasma frequency is Drude's, unscreened. All electrons are taken to have one mean free path λ, which isn't calculated. Correlations that make electrons heavier are left out."], "structure": {"cell": {"a": 3.038, "b": 9.95, "c": 4.257}, "sites": [["Ti", "4c", 0, 0.1457, 0.25], ["Pt", "4c", 0, 0.4072, 0.25]], "relaxed_in": "r²SCAN", "starting_structure": "a calculated one from the Alexandria database"}, "values": {"plasma_frequency_eV": 3.04, "rms_fermi_velocity_1e5_m_per_s": 4.87, "resistivity_times_mean_free_path_1e-16_ohm_m2": 27.6, "lowest_plasma_frequency_eV": 1.75, "highest_plasma_frequency_eV": 4.11, "resistivity_times_mean_free_path_along_best_axis_1e-16_ohm_m2": 16.3, "resistivity_times_mean_free_path_along_worst_axis_1e-16_ohm_m2": 77.7}, "ground_state": {"method": "r²SCAN", "program": "dft", "energy_above_hull_meV_per_atom": 8, "magnetic_order": "none"}, "notes_on_the_results": {"notes": ["The plasma frequency is 4.11 eV along a, 2.80 along c and 1.75 along b, with a root mean square of 3.04. On their own k-mesh, these sums have 0.24 states per eV and atom at the Fermi level.", "The resistivity times λ is 16.3 × 10⁻¹⁶ Ω m² along a, 29.1 along c and 77.7 along b, with a harmonic mean of 27.6.", "The remaining notes are on the crystal's structure and ground state.", "The crystal lies 8 meV per atom above another structure of this formula, one built by analogy in space group P2_1/m."]}, "run_times": {"this_property": ["r²SCAN single point with band energies, 4 runs (4 atoms, 756 k-points): from 13 s (bands at 516 k-points) to 23 s (bands at 320 k-points) on 4 vCPUs (Intel Xeon), summing to 64 s.", "r²SCAN single point with band energies (4 atoms, 756 k-points, bands at 1,283 k-points): 13 s on 16 vCPUs (Intel Xeon).", "BoltzTraP2, band interpolation and Boltzmann transport, 3 runs (4 atoms, 4 bands): from 5 s (192 irreducible k-points) to 15 s (1,283 irreducible k-points) on 4 vCPUs (Intel Xeon), summing to 27 s.", "Together these used 9.5 vCPU-minutes."]}}